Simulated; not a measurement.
{"formula": "TiAs2O7", "space_group": "C2/c", "property": "point defect", "of": {"defect": "interstitial As"}, "method": {"name": "HSE06 supercell at one k-point, with the atoms held where r²SCAN left them after a search in PBEsol, and corrected for its size", "program": "VASP 6.6.1, with our DFT code for the band gap and the permittivities, and pydefect 0.10.1 for the correction", "known_error": "This sort of defect wasn't checked systematically, but donors' levels deeper than 0.1 eV were 0.3 eV from measured ones on average, and anion vacancies' 0.5 eV."}, "notes": ["Charges from +5 to +1 were calculated, in a supercell of 80 atoms whose images lie 10.3 Å apart. There, at one mean-value k-point, away from Γ, VASP relaxed 19 defect structures with PBEsol, and then, with r²SCAN, the best at each charge that the defect held. A relaxation stops, often at its first step in the second functional, once it is predicted to gain under 4 meV more in the first or 8 meV in the second, and that gain is counted. One that runs out of steps may have up to 50 meV left. The size correction (after Kumagai and Oba) uses a static permittivity of 14 to 21 by axis.", "Only its likeliest places were calculated, so a lower one may have been missed. Only the nearest neighbours are listed, so longer bonds may be left out.", "In such a compound of Ti, HSE06's gap may be too wide as well as too narrow, and the levels' depths err with it.", "The remaining notes are on the crystal's structure and ground state.", "In a wide-gap oxide of Ti, V, Nb, Ta, Mo or W, the gap in r²SCAN is typically 0 to 15% below the measured edge of absorption, by our tests."], "caution": "Some of these results are doubtful; see the notes after them.", "values": {"host_band_gap_eV": 4.58, "stable_charges": null, "transition_levels": [{"charges": "+5/+3", "above_valence_band_eV": 1.45, "below_conduction_band_eV": 3.13}, {"charges": "+3/+1", "above_valence_band_eV": 3.02, "below_conduction_band_eV": 1.56}, {"charges": "+1/0", "above_valence_band_eV": null, "below_conduction_band_eV": null}]}, "structure": {"cell": {"a": 6.903, "b": 7.973, "c": 9.459, "beta": 103.96}, "sites": [["Ti", "4a", 0, 0, 0], ["As", "8f", 0.1945, 0.3664, 0.1988], ["O", "4e", 0, 0.4716, 0.25], ["O", "8f", 0.1059, 0.1817, 0.13], ["O", "8f", 0.1296, 0.1607, 0.6466], ["O", "8f", 0.2408, 0.0086, 0.9228]], "relaxed_in": "r²SCAN", "starting_structure": "a measured one from the Crystallography Open Database"}, "ground_state": {"method": "r²SCAN", "program": "our DFT code", "energy_above_hull_meV_per_atom": 0, "magnetic_order": "none"}, "notes_on_the_results": {"notes": ["VASP then ran HSE06 on five of the defect's structures and on the perfect cell, with the atoms held. Those are the states that were stable in r²SCAN or might become so, and the hybrid hasn't tested any other charge. The valence-band top is the perfect cell's highest level, moved by r²SCAN's step from its k-point to the true top, and the gap of 4.6 eV is HSE06's by our DFT code.", "The study in r²SCAN has these doubts. No charge more negative than +1 was calculated. The defect may rearrange again to take more carriers, so which of those are stable isn't known. The hybrid ran only on its structures, so a level beside a charge of 0 isn't settled here either.", "As the Fermi level rises through the gap, the defect's charge seems to go from +5 to +3, then +1, then 0. (+5/+3) lies 1.45 eV above the valence-band top and 3.13 eV below the conduction-band bottom. It takes more than one electron at once (negative U), and there the charge +4 lies 1.05 eV higher. (+3/+1) lies 3.02 eV above the valence-band top and 1.56 eV below the conduction-band bottom. It takes more than one electron at once (negative U), and there the charge +2 lies 0.58 eV higher. (+1/0) isn't settled: at a charge of 0, its electron might trap itself in so polar a crystal, and no distortion that would trap it was calculated. It isn't known whether the defect can turn negative.", "Counting from the valence-band top, the study from r²SCAN's energies, in the same gap, has (+5/+3) at 1.41 eV; (+3/+1) at 2.87 eV; (+1/0) not settled. Not all of that study's levels are settled.", "At a charge of +3, it has 3 O at 1.88 to 1.92 Å. At a charge of +1, it has 3 O at 1.70 to 2.03 Å, and one O atom has moved 1.0 Å away from it. At a charge of +5, it has 6 O at 1.80 to 1.93 Å, and 2 O atoms have moved 0.8 Å towards it.", "At a charge of +5 the correction for the cell's size is 3.3 eV. It takes the charge as a point, and hasn't been tested here at so high a charge, so what rests on that state is less sure than usual.", "Another form of this crystal is 5 meV per atom lower, so this one may be unstable to a distortion that this supercell can't hold."]}, "run_times": {"this_property": ["Our DFT code, r²SCAN single point (20 atoms, 45 k-points): 10 s on 4 vCPUs (AMD EPYC).", "Our DFT code, HSE06 single point with band energies (20 atoms, 30 k-points, bands at 3 k-points): 74 s on 16 vCPUs (AMD EPYC).", "Our DFT code, r²SCAN single point with band energies (20 atoms, 75 k-points, bands at 4 k-points): 29 s on 4 vCPUs (AMD EPYC).", "Our DFT code, r²SCAN DFPT Γ-point phonons, permittivity and Born charges with their ground state (20 atoms, 45 k-points, further k-points of its own for the field's response): 58 s on 16 vCPUs (AMD EPYC).", "pydefect, finite-size charge corrections, 29 runs: 2 to 3 s each on 4 vCPUs, summing to 70 s.", "Its runs, timed or not, include those on the perfect crystal, and the semilocal search for the defect's structures."]}}